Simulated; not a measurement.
{"material": "amorphous Zr₀.₆La₀.₄O₁.₁N₀.₄₇ on GaN", "family": "amorphous insulators on GaN and silicon carbide", "design": {"channel": "GaN", "host": "Zr", "guest": "La", "share": 0.4, "nitrogen": 0.3}, "what": "one periodic stack of partly crystallised Zr₀.₆La₀.₄O₁.₁N₀.₄₇ and GaN(0001), with two interfaces", "formula": "Ga120La16Zr24H18N142O48", "method": "Quenched from the melt with the learned potential PET-MAD, and partly relaxed in r²SCAN with the channel's inner planes held. The barriers use this stack's line-up, HSE06 edges for the channel, and dielectric-dependent PBE0 edges for the vibrating glass. The channel is two mirrored halves, whose backs are capped with hydrogen and face each other across a gap.", "check_against_measurements": {"summary": "Barriers for holes were compared with 18 photoemission values from three groups, mostly of simple oxides on GaN. A change of insulator within one group's values was 0.63 eV off, against 1.03 eV for predicting no change, but among the metal oxides alone it was hardly better than predicting no change. Barriers for electrons failed the same check (1.6 eV off, no better than no change), and oxynitrides, the interface's own dipole and the other properties are unchecked.", "properties": {"barrier for holes": {"bar": "missed, with an error in a change of 0.63 eV, where 0.5 was allowed and predicting no change gives 1.03", "least_change_taken_as_resolved": "0.65 eV"}}, "failed": {"barrier for electrons": "an error in a change of 1.63 eV, against a bar of 0.50 and 1.60 for predicting no change"}}, "known_limit": "Against 12 measured cases on GaN and SiC, ten of this method's conduction edges were within about 0.8 eV, as often high as low. MgO's was about 3 eV too low, and that of an oxide of Al and Ti 1.5 eV too high. So a change in the barrier for electrons between insulators was no better than predicting none.", "caveats": ["By our own rule, a cell is partly crystallised if its cations' strongest Bragg peak is over half a perfect crystal's. Glassy ones have 0.15 to 0.4 of it, and some lie between.", "The hybrid's gaps of these glasses can miss those of real films by about 2 eV either way. Silica's is 9.9 eV against a measured 8.9 (Afanas'ev and Stesmans, 2000), and MgO's barriers on GaN are 2.3 eV for holes and 0.1 for electrons, against a measured 1.2 and 2.8 (Supardan and colleagues, 2019)."], "against_photoemission": "This very pair wasn't compared. In the check's ZrO₂ on GaN, the insulator's conduction edge over the channel's valence edge is 0.32 eV below one group's measured value, and the barrier for holes is 0.75 eV above one group's measured value. Nitrogen moves the valence edge, and this design may miss by another amount.", "quench_ps": 13.8, "partly_crystallised": true, "strongest_bragg_peak_of_the_cations": 0.513, "barriers_ev": {"electrons": 1.454, "holes": -0.599}, "r2scan_gap_at_one_k_point_ev": 1.36, "largest_force_left_ev_angstrom": 0.119, "structure_from_learned_potential": {"lattice_angstrom": [[9.567, 5.524, 0.0], [-9.567, 5.524, 0.0], [0.0, 0.0, 47.142]], "sites_fractional": [["Ga", 0.9966, 0.4937, 0.5968], ["Ga", 0.1684, 0.8435, 0.5937], ["Ga", 0.9933, 0.003, 0.5958], ["Ga", 0.172, 0.3341, 0.5948], ["Ga", 0.3278, 0.6671, 0.599], ["Ga", 0.3344, 0.1719, 0.5864], ["Ga", 0.5031, 0.512, 0.5974], ["Ga", 0.6672, 0.837, 0.5968], ["Ga", 0.5143, 0.0112, 0.5908], ["Ga", 0.659, 0.3352, 0.5962], ["Ga", 0.8371, 0.6716, 0.5949], ["Ga", 0.8255, 0.1665, 0.5954], ["N", 0.1638, 0.669, 0.5834], ["N", 0.3411, 0.0061, 0.5817], ["N", 0.165, 0.1661, 0.5807], ["N", 0.3358, 0.508, 0.5825], ["N", 0.4965, 0.8341, 0.5839], ["N", 0.4977, 0.3435, 0.5814], ["N", 0.6691, 0.6723, 0.582], ["N", 0.8266, 0.0006, 0.5806], ["N", 0.6665, 0.1786, 0.5787], ["N", 0.8315, 0.4988, 0.5826], ["N", 0.0015, 0.8407, 0.5807], ["N", 0.0006, 0.3306, 0.5826], ["Ga", 0.1662, 0.6658, 0.5409], ["Ga", 0.3338, 0.9989, 0.5385], ["Ga", 0.1636, 0.1662, 0.5389], ["Ga", 0.3345, 0.5016, 0.5407], ["Ga", 0.4997, 0.8316, 0.5404], ["Ga", 0.5029, 0.3375, 0.5393], ["Ga", 0.6672, 0.6677, 0.5405], ["Ga", 0.832, 0.9996, 0.54], ["Ga", 0.6679, 0.169, 0.5385], ["Ga", 0.8336, 0.4998, 0.5407], ["Ga", 0.9993, 0.8342, 0.5398], ["Ga", 0.9996, 0.3328, 0.5405], ["N", 0.0, 0.5, 0.5265], ["N", 0.1667, 0.8333, 0.5265], ["N", 0.0, 0.0, 0.5265], ["N", 0.1667, 0.3333, 0.5265], ["N", 0.3333, 0.6667, 0.5265], ["N", 0.3333, 0.1667, 0.5265], ["N", 0.5, 0.5, 0.5265], ["N", 0.6667, 0.8333, 0.5265], ["N", 0.5, 0.0, 0.5265], ["N", 0.6667, 0.3333, 0.5265], ["N", 0.8333, 0.6667, 0.5265], ["N", 0.8333, 0.1667, 0.5265], ["Ga", 0.0, 0.5, 0.485], ["Ga", 0.1667, 0.8333, 0.485], ["Ga", 0.0, 0.0, 0.485], ["Ga", 0.1667, 0.3333, 0.485], ["Ga", 0.3333, 0.6667, 0.485], ["Ga", 0.3333, 0.1667, 0.485], ["Ga", 0.5, 0.5, 0.485], ["Ga", 0.6667, 0.8333, 0.485], ["Ga", 0.5, 0.0, 0.485], ["Ga", 0.6667, 0.3333, 0.485], ["Ga", 0.8333, 0.6667, 0.485], ["Ga", 0.8333, 0.1667, 0.485], ["N", 0.1667, 0.6667, 0.4714], ["N", 0.3333, 1.0, 0.4714], ["N", 0.1667, 0.1667, 0.4714], ["N", 0.3333, 0.5, 0.4714], ["N", 0.5, 0.8333, 0.4714], ["N", 0.5, 0.3333, 0.4714], ["N", 0.6667, 0.6667, 0.4714], ["N", 0.8333, 1.0, 0.4714], ["N", 0.6667, 0.1667, 0.4714], ["N", 0.8333, 0.5, 0.4714], ["N", 0.0, 0.8333, 0.4714], ["N", 1.0, 0.3333, 0.4714], ["Ga", 0.1667, 0.6667, 0.4299], ["Ga", 0.3333, 1.0, 0.4299], ["Ga", 0.1667, 0.1667, 0.4299], ["Ga", 0.3333, 0.5, 0.4299], ["Ga", 0.5, 0.8333, 0.4299], ["Ga", 0.5, 0.3333, 0.4299], ["Ga", 0.6667, 0.6667, 0.4299], ["Ga", 0.8333, 1.0, 0.4299], ["Ga", 0.6667, 0.1667, 0.4299], ["Ga", 0.8333, 0.5, 0.4299], ["Ga", 0.0, 0.8333, 0.4299], ["Ga", 1.0, 0.3333, 0.4299], ["N", 0.0, 0.5, 0.4163], ["N", 0.1667, 0.8333, 0.4163], ["N", 0.0, 0.0, 0.4163], ["N", 0.1667, 0.3333, 0.4163], ["N", 0.3333, 0.6667, 0.4163], ["N", 0.3333, 0.1667, 0.4163], ["N", 0.5, 0.5, 0.4163], ["N", 0.6667, 0.8333, 0.4163], ["N", 0.5, 0.0, 0.4163], ["N", 0.6667, 0.3333, 0.4163], ["N", 0.8333, 0.6667, 0.4163], ["N", 0.8333, 0.1667, 0.4163], ["Ga", 0.0, 0.5, 0.3748], ["Ga", 0.1667, 0.8333, 0.3748], ["Ga", 0.0, 0.0, 0.3748], ["Ga", 0.1667, 0.3333, 0.3748], ["Ga", 0.3333, 0.6667, 0.3748], ["Ga", 0.3333, 0.1667, 0.3748], ["Ga", 0.5, 0.5, 0.3748], ["Ga", 0.6667, 0.8333, 0.3748], ["Ga", 0.5, 0.0, 0.3748], ["Ga", 0.6667, 0.3333, 0.3748], ["Ga", 0.8333, 0.6667, 0.3748], ["Ga", 0.8333, 0.1667, 0.3748], ["N", 0.1667, 0.6667, 0.3612], ["N", 0.3333, 1.0, 0.3612], ["N", 0.1667, 0.1667, 0.3612], ["N", 0.3333, 0.5, 0.3612], ["N", 0.5, 0.8333, 0.3612], ["N", 0.5, 0.3333, 0.3612], ["N", 0.6667, 0.6667, 0.3612], ["N", 0.8333, 1.0, 0.3612], ["N", 0.6667, 0.1667, 0.3612], ["N", 0.8333, 0.5, 0.3612], ["N", 0.0, 0.8333, 0.3612], ["N", 1.0, 0.3333, 0.3612], ["H", 0.3333, 1.0, 0.3396], ["H", 0.1667, 0.1667, 0.3396], ["H", 0.3333, 0.5, 0.3396], ["H", 0.5, 0.8333, 0.3396], ["H", 0.6667, 0.6667, 0.3396], ["H", 0.6667, 0.1667, 0.3396], ["H", 0.8333, 0.5, 0.3396], ["H", 0.0, 0.8333, 0.3396], ["H", 1.0, 0.3333, 0.3396], ["Ga", 0.9992, 0.5013, 0.9977], ["Ga", 0.1734, 0.8293, 0.0005], ["Ga", 0.0025, 0.9941, 0.9944], ["Ga", 0.1667, 0.3308, 0.007], ["Ga", 0.3356, 0.6605, 0.998], ["Ga", 0.334, 0.1665, 0.0016], ["Ga", 0.5071, 0.4952, 0.9998], ["Ga", 0.6749, 0.8322, 0.9987], ["Ga", 0.5031, 0.9977, 0.0075], ["Ga", 0.6657, 0.3254, 0.0013], ["Ga", 0.8349, 0.6631, 0.0083], ["Ga", 0.8409, 0.1643, 0.9971], ["N", 0.1709, 0.6624, 0.0132], ["N", 0.3359, 0.9998, 0.0147], ["N", 0.1633, 0.1607, 0.0134], ["N", 0.3391, 0.4966, 0.0132], ["N", 0.5029, 0.8285, 0.0124], ["N", 0.5017, 0.3291, 0.0147], ["N", 0.6671, 0.6637, 0.0147], ["N", 0.8408, 0.9984, 0.0123], ["N", 0.673, 0.1624, 0.0143], ["N", 0.8306, 0.4935, 0.0148], ["N", 0.0053, 0.8311, 0.013], ["N", 0.0017, 0.3359, 0.0135], ["Ga", 0.1669, 0.6654, 0.0546], ["Ga", 0.3326, 0.0, 0.0564], ["Ga", 0.1652, 0.164, 0.0555], ["Ga", 0.3353, 0.501, 0.0555], ["Ga", 0.5004, 0.8307, 0.0553], ["Ga", 0.5005, 0.3333, 0.0556], ["Ga", 0.6652, 0.6665, 0.0562], ["Ga", 0.8351, 0.0004, 0.0538], ["Ga", 0.6694, 0.1676, 0.0559], ["Ga", 0.8334, 0.4977, 0.0563], ["Ga", 0.0025, 0.8359, 0.0554], ["Ga", 0.9983, 0.3336, 0.0553], ["N", 0.0, 0.5, 0.0687], ["N", 0.1667, 0.8333, 0.0687], ["N", 0.0, 0.0, 0.0687], ["N", 0.1667, 0.3333, 0.0687], ["N", 0.3333, 0.6667, 0.0687], ["N", 0.3333, 0.1667, 0.0687], ["N", 0.5, 0.5, 0.0687], ["N", 0.6667, 0.8333, 0.0687], ["N", 0.5, 0.0, 0.0687], ["N", 0.6667, 0.3333, 0.0687], ["N", 0.8333, 0.6667, 0.0687], ["N", 0.8333, 0.1667, 0.0687], ["Ga", 0.0, 0.5, 0.1102], ["Ga", 0.1667, 0.8333, 0.1102], ["Ga", 0.0, 0.0, 0.1102], ["Ga", 0.1667, 0.3333, 0.1102], ["Ga", 0.3333, 0.6667, 0.1102], ["Ga", 0.3333, 0.1667, 0.1102], ["Ga", 0.5, 0.5, 0.1102], ["Ga", 0.6667, 0.8333, 0.1102], ["Ga", 0.5, 0.0, 0.1102], ["Ga", 0.6667, 0.3333, 0.1102], ["Ga", 0.8333, 0.6667, 0.1102], ["Ga", 0.8333, 0.1667, 0.1102], ["N", 0.1667, 0.6667, 0.1238], ["N", 0.3333, 1.0, 0.1238], ["N", 0.1667, 0.1667, 0.1238], ["N", 0.3333, 0.5, 0.1238], ["N", 0.5, 0.8333, 0.1238], ["N", 0.5, 0.3333, 0.1238], ["N", 0.6667, 0.6667, 0.1238], ["N", 0.8333, 1.0, 0.1238], ["N", 0.6667, 0.1667, 0.1238], ["N", 0.8333, 0.5, 0.1238], ["N", 0.0, 0.8333, 0.1238], ["N", 1.0, 0.3333, 0.1238], ["Ga", 0.1667, 0.6667, 0.1653], ["Ga", 0.3333, 1.0, 0.1653], ["Ga", 0.1667, 0.1667, 0.1653], ["Ga", 0.3333, 0.5, 0.1653], ["Ga", 0.5, 0.8333, 0.1653], ["Ga", 0.5, 0.3333, 0.1653], ["Ga", 0.6667, 0.6667, 0.1653], ["Ga", 0.8333, 1.0, 0.1653], ["Ga", 0.6667, 0.1667, 0.1653], ["Ga", 0.8333, 0.5, 0.1653], ["Ga", 0.0, 0.8333, 0.1653], ["Ga", 1.0, 0.3333, 0.1653], ["N", 0.0, 0.5, 0.1789], ["N", 0.1667, 0.8333, 0.1789], ["N", 0.0, 0.0, 0.1789], ["N", 0.1667, 0.3333, 0.1789], ["N", 0.3333, 0.6667, 0.1789], ["N", 0.3333, 0.1667, 0.1789], ["N", 0.5, 0.5, 0.1789], ["N", 0.6667, 0.8333, 0.1789], ["N", 0.5, 0.0, 0.1789], ["N", 0.6667, 0.3333, 0.1789], ["N", 0.8333, 0.6667, 0.1789], ["N", 0.8333, 0.1667, 0.1789], ["Ga", 0.0, 0.5, 0.2204], ["Ga", 0.1667, 0.8333, 0.2204], ["Ga", 0.0, 0.0, 0.2204], ["Ga", 0.1667, 0.3333, 0.2204], ["Ga", 0.3333, 0.6667, 0.2204], ["Ga", 0.3333, 0.1667, 0.2204], ["Ga", 0.5, 0.5, 0.2204], ["Ga", 0.6667, 0.8333, 0.2204], ["Ga", 0.5, 0.0, 0.2204], ["Ga", 0.6667, 0.3333, 0.2204], ["Ga", 0.8333, 0.6667, 0.2204], ["Ga", 0.8333, 0.1667, 0.2204], ["N", 0.1667, 0.6667, 0.234], ["N", 0.3333, 1.0, 0.234], ["N", 0.1667, 0.1667, 0.234], ["N", 0.3333, 0.5, 0.234], ["N", 0.5, 0.8333, 0.234], ["N", 0.5, 0.3333, 0.234], ["N", 0.6667, 0.6667, 0.234], ["N", 0.8333, 1.0, 0.234], ["N", 0.6667, 0.1667, 0.234], ["N", 0.8333, 0.5, 0.234], ["N", 0.0, 0.8333, 0.234], ["N", 1.0, 0.3333, 0.234], ["H", 0.3333, 1.0, 0.2556], ["H", 0.1667, 0.1667, 0.2556], ["H", 0.3333, 0.5, 0.2556], ["H", 0.5, 0.8333, 0.2556], ["H", 0.6667, 0.6667, 0.2556], ["H", 0.6667, 0.1667, 0.2556], ["H", 0.8333, 0.5, 0.2556], ["H", 0.0, 0.8333, 0.2556], ["H", 1.0, 0.3333, 0.2556], ["N", 0.4887, 0.9674, 0.7588], ["N", 0.7806, 0.972, 0.7783], ["Zr", 0.8174, 0.0358, 0.6544], ["O", 0.4142, 0.1049, 0.9175], ["Zr", 0.4364, 0.0593, 0.8361], ["N", 0.7576, 0.2068, 0.8981], ["O", 0.224, 0.8514, 0.9626], ["O", 0.1921, 0.2971, 0.7615], ["O", 0.6043, 0.3107, 0.6338], ["O", 0.7362, 0.1243, 0.7289], ["Zr", 0.9989, 0.1053, 0.7786], ["Zr", 0.3987, 0.5637, 0.7275], ["O", 0.006, 0.0859, 0.7309], ["N", 0.7354, 0.3417, 0.7718], ["Zr", 0.6527, 0.349, 0.8088], ["O", 0.8322, 0.8735, 0.6833], ["O", 0.3616, 0.8835, 0.8125], ["Zr", 0.3693, 0.7524, 0.7776], ["N", 0.8602, 0.6832, 0.6349], ["La", 0.4311, 0.7333, 0.8509], ["O", 0.5518, 0.6221, 0.873], ["N", 0.1246, 0.0058, 0.7896], ["La", 0.6929, 0.4366, 0.7311], ["O", 0.2183, 0.4961, 0.6971], ["O", 0.2192, 0.3459, 0.6331], ["O", 0.033, 0.7527, 0.6864], ["La", 0.0812, 0.9812, 0.6693], ["O", 0.9131, 0.4632, 0.7125], ["N", 0.4409, 0.1972, 0.8011], ["La", 0.8418, 0.9971, 0.9274], ["O", 0.2502, 0.6768, 0.8814], ["La", 0.8669, 0.6513, 0.926], ["Zr", 0.7053, 0.126, 0.7727], ["O", 0.9557, 0.4901, 0.9045], ["La", 0.1414, 0.6927, 0.7205], ["O", 0.101, 0.8129, 0.9107], ["N", 0.5249, 0.9785, 0.8632], ["Zr", 0.7905, 0.3906, 0.8769], ["Zr", 0.4979, 0.3104, 0.9371], ["O", 0.0428, 0.6441, 0.8138], ["Zr", 0.5552, 0.0439, 0.9029], ["O", 0.3165, 0.6595, 0.6393], ["Zr", 0.4646, 0.7928, 0.67], ["O", 0.3075, 0.6003, 0.8099], ["O", 0.3413, 0.637, 0.9597], ["Zr", 0.7127, 0.6868, 0.6596], ["O", 0.535, 0.5387, 0.6366], ["O", 0.1739, 0.8688, 0.6329], ["O", 0.6529, 0.8295, 0.6376], ["La", 0.4628, 0.3478, 0.6676], ["O", 0.2437, 0.5938, 0.7508], ["O", 0.6787, 0.5282, 0.685], ["N", 0.9415, 0.823, 0.8303], ["Zr", 0.3245, 0.0207, 0.7733], ["La", 0.3619, 0.3814, 0.7986], ["La", 0.7424, 0.9064, 0.7268], ["O", 0.584, 0.3009, 0.857], ["O", 0.8453, 0.619, 0.8741], ["La", 0.7923, 0.0906, 0.8444], ["N", 0.0278, 0.9728, 0.9553], ["N", 0.9757, 0.0319, 0.6339], ["O", 0.8596, 0.3686, 0.8386], ["Zr", 0.5004, 0.0355, 0.7157], ["O", 0.53, 0.6887, 0.6954], ["O", 0.6505, 0.2931, 0.9626], ["Zr", 0.077, 0.0378, 0.8392], ["N", 0.6069, 0.5207, 0.81], ["Zr", 0.7866, 0.7754, 0.8626], ["O", 0.3319, 0.1722, 0.9629], ["La", 0.0929, 0.7416, 0.86], ["O", 0.24, 0.9998, 0.8531], ["N", 0.0247, 0.1785, 0.8207], ["O", 0.8336, 0.7221, 0.7677], ["Zr", 0.6824, 0.7296, 0.7927], ["La", 0.9889, 0.3066, 0.7247], ["Zr", 0.2001, 0.9836, 0.9378], ["O", 0.9597, 0.2482, 0.6745], ["N", 0.9151, 0.987, 0.8709], ["La", 0.0417, 0.4395, 0.8052], ["O", 0.5355, 0.4851, 0.9615], ["La", 0.7705, 0.3115, 0.6636], ["O", 0.6324, 0.9779, 0.6841], ["Zr", 0.4872, 0.4169, 0.8685], ["O", 0.9327, 0.2605, 0.7725], ["N", 0.5215, 0.6912, 0.7633], ["Zr", 0.2499, 0.2074, 0.7283], ["Zr", 0.1383, 0.4272, 0.6576], ["O", 0.682, 0.4154, 0.9136], ["O", 0.7617, 0.7641, 0.9087], ["N", 0.9697, 0.5197, 0.9596], ["Zr", 0.0095, 0.7867, 0.7914], ["O", 0.6442, 0.136, 0.8145], ["N", 0.0052, 0.4866, 0.6383], ["Zr", 0.8292, 0.3293, 0.939], ["O", 0.578, 0.8921, 0.9187], ["O", 0.4158, 0.3872, 0.9086], ["La", 0.1767, 0.6466, 0.9297], ["O", 0.5828, 0.2374, 0.6978], ["O", 0.6703, 0.8192, 0.8318], ["La", 0.5258, 0.6572, 0.9287], ["O", 0.6938, 0.8097, 0.9614], ["N", 0.3567, 0.8436, 0.6966], ["O", 0.2353, 0.2026, 0.6859], ["N", 0.7401, 0.1332, 0.6312], ["O", 0.1843, 0.7983, 0.7665], ["N", 0.3336, 0.08, 0.7327], ["Zr", 0.0321, 0.6835, 0.6485], ["N", 0.4337, 0.404, 0.7268], ["O", 0.3208, 0.332, 0.8466], ["N", 0.858, 0.1828, 0.9581]]}, "structure_after_r2scan": {"lattice_angstrom": [[9.567, 5.524, 0.0], [-9.567, 5.524, 0.0], [0.0, 0.0, 47.142]], "sites_fractional": [["Ga", 0.9941, 0.4943, 0.5971], ["Ga", 0.1698, 0.8447, 0.595], ["Ga", 0.9915, 0.0032, 0.5964], ["Ga", 0.1714, 0.3347, 0.595], ["Ga", 0.3282, 0.6705, 0.5984], ["Ga", 0.3355, 0.17, 0.5878], ["Ga", 0.4998, 0.51, 0.5964], ["Ga", 0.6622, 0.8339, 0.5958], ["Ga", 0.5335, 0.0205, 0.5976], ["Ga", 0.6578, 0.3366, 0.5956], ["Ga", 0.8355, 0.6731, 0.5947], ["Ga", 0.8201, 0.1634, 0.5943], ["N", 0.1616, 0.6692, 0.5832], ["N", 0.3468, 0.0065, 0.5836], ["N", 0.1657, 0.1664, 0.5812], ["N", 0.3334, 0.5081, 0.5822], ["N", 0.4962, 0.8369, 0.5833], ["N", 0.496, 0.3431, 0.5808], ["N", 0.6671, 0.6709, 0.5815], ["N", 0.8252, 0.9989, 0.5801], ["N", 0.6685, 0.1841, 0.5778], ["N", 0.8307, 0.5011, 0.5824], ["N", 0.0025, 0.8422, 0.5811], ["N", 0.9987, 0.3299, 0.583], ["Ga", 0.166, 0.6662, 0.5413], ["Ga", 0.336, 0.9989, 0.5403], ["Ga", 0.1641, 0.1662, 0.5395], ["Ga", 0.3342, 0.502, 0.5408], ["Ga", 0.4993, 0.8335, 0.5413], ["Ga", 0.5021, 0.3368, 0.5393], ["Ga", 0.667, 0.6678, 0.5404], ["Ga", 0.8318, 0.9992, 0.5399], ["Ga", 0.6666, 0.1683, 0.5386], ["Ga", 0.8331, 0.4996, 0.5409], ["Ga", 0.9998, 0.8346, 0.5403], ["Ga", 0.999, 0.3326, 0.5409], ["N", 0.0, 0.5, 0.5265], ["N", 0.1667, 0.8333, 0.5265], ["N", 0.0, 0.0, 0.5265], ["N", 0.1667, 0.3333, 0.5265], ["N", 0.3333, 0.6667, 0.5265], ["N", 0.3333, 0.1667, 0.5265], ["N", 0.5, 0.5, 0.5265], ["N", 0.6667, 0.8333, 0.5265], ["N", 0.5, 0.0, 0.5265], ["N", 0.6667, 0.3333, 0.5265], ["N", 0.8333, 0.6667, 0.5265], ["N", 0.8333, 0.1667, 0.5265], ["Ga", 0.0, 0.5, 0.485], ["Ga", 0.1667, 0.8333, 0.485], ["Ga", 0.0, 0.0, 0.485], ["Ga", 0.1667, 0.3333, 0.485], ["Ga", 0.3333, 0.6667, 0.485], ["Ga", 0.3333, 0.1667, 0.485], ["Ga", 0.5, 0.5, 0.485], ["Ga", 0.6667, 0.8333, 0.485], ["Ga", 0.5, 0.0, 0.485], ["Ga", 0.6667, 0.3333, 0.485], ["Ga", 0.8333, 0.6667, 0.485], ["Ga", 0.8333, 0.1667, 0.485], ["N", 0.1667, 0.6667, 0.4714], ["N", 0.3333, 1.0, 0.4714], ["N", 0.1667, 0.1667, 0.4714], ["N", 0.3333, 0.5, 0.4714], ["N", 0.5, 0.8333, 0.4714], ["N", 0.5, 0.3333, 0.4714], ["N", 0.6667, 0.6667, 0.4714], ["N", 0.8333, 1.0, 0.4714], ["N", 0.6667, 0.1667, 0.4714], ["N", 0.8333, 0.5, 0.4714], ["N", 0.0, 0.8333, 0.4714], ["N", 1.0, 0.3333, 0.4714], ["Ga", 0.1667, 0.6667, 0.4299], ["Ga", 0.3333, 1.0, 0.4299], ["Ga", 0.1667, 0.1667, 0.4299], ["Ga", 0.3333, 0.5, 0.4299], ["Ga", 0.5, 0.8333, 0.4299], ["Ga", 0.5, 0.3333, 0.4299], ["Ga", 0.6667, 0.6667, 0.4299], ["Ga", 0.8333, 1.0, 0.4299], ["Ga", 0.6667, 0.1667, 0.4299], ["Ga", 0.8333, 0.5, 0.4299], ["Ga", 0.0, 0.8333, 0.4299], ["Ga", 1.0, 0.3333, 0.4299], ["N", 0.0, 0.5, 0.4163], ["N", 0.1667, 0.8333, 0.4163], ["N", 0.0, 0.0, 0.4163], ["N", 0.1667, 0.3333, 0.4163], ["N", 0.3333, 0.6667, 0.4163], ["N", 0.3333, 0.1667, 0.4163], ["N", 0.5, 0.5, 0.4163], ["N", 0.6667, 0.8333, 0.4163], ["N", 0.5, 0.0, 0.4163], ["N", 0.6667, 0.3333, 0.4163], ["N", 0.8333, 0.6667, 0.4163], ["N", 0.8333, 0.1667, 0.4163], ["Ga", 0.0, 0.5, 0.3748], ["Ga", 0.1667, 0.8333, 0.3748], ["Ga", 0.0, 0.0, 0.3748], ["Ga", 0.1667, 0.3333, 0.3748], ["Ga", 0.3333, 0.6667, 0.3748], ["Ga", 0.3333, 0.1667, 0.3748], ["Ga", 0.5, 0.5, 0.3748], ["Ga", 0.6667, 0.8333, 0.3748], ["Ga", 0.5, 0.0, 0.3748], ["Ga", 0.6667, 0.3333, 0.3748], ["Ga", 0.8333, 0.6667, 0.3748], ["Ga", 0.8333, 0.1667, 0.3748], ["N", 0.1667, 0.6667, 0.3612], ["N", 0.3333, 1.0, 0.3612], ["N", 0.1667, 0.1667, 0.3612], ["N", 0.3333, 0.5, 0.3612], ["N", 0.5, 0.8333, 0.3612], ["N", 0.5, 0.3333, 0.3612], ["N", 0.6667, 0.6667, 0.3612], ["N", 0.8333, 1.0, 0.3612], ["N", 0.6667, 0.1667, 0.3612], ["N", 0.8333, 0.5, 0.3612], ["N", 0.0, 0.8333, 0.3612], ["N", 1.0, 0.3333, 0.3612], ["H", 0.3333, 1.0, 0.3396], ["H", 0.1667, 0.1667, 0.3396], ["H", 0.3333, 0.5, 0.3396], ["H", 0.5, 0.8333, 0.3396], ["H", 0.6667, 0.6667, 0.3396], ["H", 0.6667, 0.1667, 0.3396], ["H", 0.8333, 0.5, 0.3396], ["H", 0.0, 0.8333, 0.3396], ["H", 1.0, 0.3333, 0.3396], ["Ga", 0.9953, 0.4994, 0.9971], ["Ga", 0.1722, 0.8279, 0.0], ["Ga", 0.9996, 0.9921, 0.9938], ["Ga", 0.1654, 0.3298, 0.006], ["Ga", 0.3321, 0.6577, 0.9973], ["Ga", 0.3319, 0.1655, 0.0007], ["Ga", 0.5065, 0.4937, 0.9991], ["Ga", 0.6727, 0.83, 0.998], ["Ga", 0.5021, 0.9974, 0.0062], ["Ga", 0.6626, 0.3219, 0.0006], ["Ga", 0.8341, 0.6612, 0.0069], ["Ga", 0.839, 0.1626, 0.9966], ["N", 0.1685, 0.6606, 0.0131], ["N", 0.3349, 0.9992, 0.0144], ["N", 0.1615, 0.1598, 0.0133], ["N", 0.3385, 0.4953, 0.0131], ["N", 0.5001, 0.8269, 0.012], ["N", 0.4997, 0.3272, 0.0145], ["N", 0.6667, 0.6623, 0.0144], ["N", 0.8384, 0.9962, 0.0123], ["N", 0.6718, 0.1604, 0.0145], ["N", 0.827, 0.4908, 0.0149], ["N", 0.0043, 0.8293, 0.013], ["N", 0.0007, 0.3349, 0.0133], ["Ga", 0.1666, 0.6652, 0.0542], ["Ga", 0.3328, 0.0002, 0.0558], ["Ga", 0.1649, 0.164, 0.055], ["Ga", 0.3352, 0.5006, 0.055], ["Ga", 0.5001, 0.8308, 0.0547], ["Ga", 0.5003, 0.3331, 0.0551], ["Ga", 0.6654, 0.6663, 0.0556], ["Ga", 0.8349, 0.0002, 0.0534], ["Ga", 0.6691, 0.1671, 0.0556], ["Ga", 0.8327, 0.4976, 0.0558], ["Ga", 0.002, 0.8353, 0.0549], ["Ga", 0.9983, 0.3337, 0.0548], ["N", 0.0, 0.5, 0.0687], ["N", 0.1667, 0.8333, 0.0687], ["N", 0.0, 0.0, 0.0687], ["N", 0.1667, 0.3333, 0.0687], ["N", 0.3333, 0.6667, 0.0687], ["N", 0.3333, 0.1667, 0.0687], ["N", 0.5, 0.5, 0.0687], ["N", 0.6667, 0.8333, 0.0687], ["N", 0.5, 0.0, 0.0687], ["N", 0.6667, 0.3333, 0.0687], ["N", 0.8333, 0.6667, 0.0687], ["N", 0.8333, 0.1667, 0.0687], ["Ga", 0.0, 0.5, 0.1102], ["Ga", 0.1667, 0.8333, 0.1102], ["Ga", 0.0, 0.0, 0.1102], ["Ga", 0.1667, 0.3333, 0.1102], ["Ga", 0.3333, 0.6667, 0.1102], ["Ga", 0.3333, 0.1667, 0.1102], ["Ga", 0.5, 0.5, 0.1102], ["Ga", 0.6667, 0.8333, 0.1102], ["Ga", 0.5, 0.0, 0.1102], ["Ga", 0.6667, 0.3333, 0.1102], ["Ga", 0.8333, 0.6667, 0.1102], ["Ga", 0.8333, 0.1667, 0.1102], ["N", 0.1667, 0.6667, 0.1238], ["N", 0.3333, 1.0, 0.1238], ["N", 0.1667, 0.1667, 0.1238], ["N", 0.3333, 0.5, 0.1238], ["N", 0.5, 0.8333, 0.1238], ["N", 0.5, 0.3333, 0.1238], ["N", 0.6667, 0.6667, 0.1238], ["N", 0.8333, 1.0, 0.1238], ["N", 0.6667, 0.1667, 0.1238], ["N", 0.8333, 0.5, 0.1238], ["N", 0.0, 0.8333, 0.1238], ["N", 1.0, 0.3333, 0.1238], ["Ga", 0.1667, 0.6667, 0.1653], ["Ga", 0.3333, 1.0, 0.1653], ["Ga", 0.1667, 0.1667, 0.1653], ["Ga", 0.3333, 0.5, 0.1653], ["Ga", 0.5, 0.8333, 0.1653], ["Ga", 0.5, 0.3333, 0.1653], ["Ga", 0.6667, 0.6667, 0.1653], ["Ga", 0.8333, 1.0, 0.1653], ["Ga", 0.6667, 0.1667, 0.1653], ["Ga", 0.8333, 0.5, 0.1653], ["Ga", 0.0, 0.8333, 0.1653], ["Ga", 1.0, 0.3333, 0.1653], ["N", 0.0, 0.5, 0.1789], ["N", 0.1667, 0.8333, 0.1789], ["N", 0.0, 0.0, 0.1789], ["N", 0.1667, 0.3333, 0.1789], ["N", 0.3333, 0.6667, 0.1789], ["N", 0.3333, 0.1667, 0.1789], ["N", 0.5, 0.5, 0.1789], ["N", 0.6667, 0.8333, 0.1789], ["N", 0.5, 0.0, 0.1789], ["N", 0.6667, 0.3333, 0.1789], ["N", 0.8333, 0.6667, 0.1789], ["N", 0.8333, 0.1667, 0.1789], ["Ga", 0.0, 0.5, 0.2204], ["Ga", 0.1667, 0.8333, 0.2204], ["Ga", 0.0, 0.0, 0.2204], ["Ga", 0.1667, 0.3333, 0.2204], ["Ga", 0.3333, 0.6667, 0.2204], ["Ga", 0.3333, 0.1667, 0.2204], ["Ga", 0.5, 0.5, 0.2204], ["Ga", 0.6667, 0.8333, 0.2204], ["Ga", 0.5, 0.0, 0.2204], ["Ga", 0.6667, 0.3333, 0.2204], ["Ga", 0.8333, 0.6667, 0.2204], ["Ga", 0.8333, 0.1667, 0.2204], ["N", 0.1667, 0.6667, 0.234], ["N", 0.3333, 1.0, 0.234], ["N", 0.1667, 0.1667, 0.234], ["N", 0.3333, 0.5, 0.234], ["N", 0.5, 0.8333, 0.234], ["N", 0.5, 0.3333, 0.234], ["N", 0.6667, 0.6667, 0.234], ["N", 0.8333, 1.0, 0.234], ["N", 0.6667, 0.1667, 0.234], ["N", 0.8333, 0.5, 0.234], ["N", 0.0, 0.8333, 0.234], ["N", 1.0, 0.3333, 0.234], ["H", 0.3333, 1.0, 0.2556], ["H", 0.1667, 0.1667, 0.2556], ["H", 0.3333, 0.5, 0.2556], ["H", 0.5, 0.8333, 0.2556], ["H", 0.6667, 0.6667, 0.2556], ["H", 0.6667, 0.1667, 0.2556], ["H", 0.8333, 0.5, 0.2556], ["H", 0.0, 0.8333, 0.2556], ["H", 1.0, 0.3333, 0.2556], ["N", 0.4637, 0.9573, 0.7589], ["N", 0.7607, 0.9525, 0.7762], ["Zr", 0.793, 0.0204, 0.6529], ["O", 0.3995, 0.0968, 0.9172], ["Zr", 0.4079, 0.0456, 0.8375], ["N", 0.7446, 0.1937, 0.8981], ["O", 0.2229, 0.8499, 0.9623], ["O", 0.1632, 0.281, 0.7615], ["O", 0.5951, 0.3013, 0.6329], ["O", 0.7085, 0.1175, 0.7285], ["Zr", 0.9813, 0.0932, 0.7782], ["Zr", 0.3787, 0.5606, 0.7278], ["O", 0.9824, 0.0779, 0.7283], ["N", 0.6938, 0.3223, 0.7716], ["Zr", 0.6206, 0.3298, 0.8107], ["O", 0.8078, 0.8691, 0.6816], ["O", 0.3333, 0.8716, 0.8131], ["Zr", 0.338, 0.7409, 0.7781], ["N", 0.8472, 0.6805, 0.6346], ["La", 0.4107, 0.7247, 0.851], ["O", 0.5357, 0.6256, 0.8735], ["N", 0.095, 0.987, 0.7877], ["La", 0.6718, 0.4364, 0.7319], ["O", 0.1911, 0.487, 0.6967], ["O", 0.2086, 0.3445, 0.6335], ["O", 0.0092, 0.7453, 0.6874], ["La", 0.0555, 0.9746, 0.6718], ["O", 0.8864, 0.4486, 0.7113], ["N", 0.4085, 0.1817, 0.8032], ["La", 0.8293, 0.9901, 0.9265], ["O", 0.2291, 0.6681, 0.8811], ["La", 0.8523, 0.6446, 0.9262], ["Zr", 0.6785, 0.1246, 0.7724], ["O", 0.9457, 0.4808, 0.9037], ["La", 0.1168, 0.6786, 0.7207], ["O", 0.0874, 0.8042, 0.9112], ["N", 0.5046, 0.9695, 0.8635], ["Zr", 0.7737, 0.3806, 0.8773], ["Zr", 0.4888, 0.3045, 0.9358], ["O", 0.0167, 0.6256, 0.8136], ["Zr", 0.5399, 0.0344, 0.9032], ["O", 0.3106, 0.6637, 0.638], ["Zr", 0.4439, 0.7888, 0.67], ["O", 0.2832, 0.5895, 0.8098], ["O", 0.3267, 0.6239, 0.9594], ["Zr", 0.6939, 0.6767, 0.6587], ["O", 0.5239, 0.5281, 0.6354], ["O", 0.1592, 0.8619, 0.6341], ["O", 0.6394, 0.816, 0.636], ["La", 0.4444, 0.3396, 0.6675], ["O", 0.2174, 0.5773, 0.751], ["O", 0.658, 0.5213, 0.6849], ["N", 0.914, 0.8084, 0.8296], ["Zr", 0.2971, 0.0085, 0.7746], ["La", 0.3369, 0.3754, 0.7994], ["La", 0.7155, 0.9034, 0.7251], ["O", 0.5652, 0.285, 0.8585], ["O", 0.8195, 0.6017, 0.874], ["La", 0.7699, 0.0841, 0.8456], ["N", 0.0186, 0.9666, 0.955], ["N", 0.9617, 0.0296, 0.6339], ["O", 0.8397, 0.3492, 0.8395], ["Zr", 0.4699, 0.0267, 0.7166], ["O", 0.5087, 0.6828, 0.6951], ["O", 0.6371, 0.2733, 0.963], ["Zr", 0.0484, 0.0222, 0.8394], ["N", 0.5682, 0.4897, 0.8189], ["Zr", 0.7621, 0.763, 0.8624], ["O", 0.3214, 0.1702, 0.9624], ["La", 0.0702, 0.7277, 0.8599], ["O", 0.2104, 0.9846, 0.8532], ["N", 0.0041, 0.1659, 0.8196], ["O", 0.8006, 0.6925, 0.7688], ["Zr", 0.671, 0.7498, 0.7911], ["La", 0.9668, 0.2959, 0.7252], ["Zr", 0.1909, 0.9765, 0.9375], ["O", 0.9311, 0.2331, 0.6726], ["N", 0.8924, 0.9758, 0.8703], ["La", 0.0239, 0.4193, 0.8069], ["O", 0.5361, 0.4823, 0.9612], ["La", 0.7429, 0.2924, 0.6658], ["O", 0.6116, 0.9751, 0.6821], ["Zr", 0.4819, 0.4237, 0.8628], ["O", 0.9039, 0.2475, 0.7726], ["N", 0.4989, 0.6863, 0.7633], ["Zr", 0.2318, 0.2017, 0.7284], ["Zr", 0.1129, 0.4106, 0.6579], ["O", 0.683, 0.4038, 0.9164], ["O", 0.7485, 0.7569, 0.9083], ["N", 0.9561, 0.5171, 0.9596], ["Zr", 0.9795, 0.7648, 0.7916], ["O", 0.6176, 0.1215, 0.8141], ["N", 0.9889, 0.4802, 0.6384], ["Zr", 0.8197, 0.3226, 0.9386], ["O", 0.5595, 0.8809, 0.9188], ["O", 0.4279, 0.392, 0.9072], ["La", 0.1641, 0.6391, 0.9287], ["O", 0.5543, 0.2278, 0.6965], ["O", 0.6503, 0.8147, 0.8314], ["La", 0.5142, 0.6465, 0.9278], ["O", 0.6862, 0.8042, 0.9609], ["N", 0.3331, 0.8339, 0.6972], ["O", 0.2181, 0.1964, 0.6858], ["N", 0.6916, 0.0902, 0.627], ["O", 0.1609, 0.7833, 0.7666], ["N", 0.313, 0.0734, 0.7338], ["Zr", 0.0147, 0.6774, 0.6497], ["N", 0.4117, 0.3983, 0.7269], ["O", 0.2997, 0.34, 0.847], ["N", 0.8553, 0.1797, 0.9578]]}, "definitions": "The barrier for holes is the channel's valence edge less the insulator's, and that for electrons is the insulator's conduction edge less the channel's. By our own rule, the glass's valence edge passes over one filled level for every 20 anions, which in oxides usually puts it 0.2 to 0.7 eV under the highest, and with nitrogen can put it further. Its conduction edge passes over up to as many empty levels that are spread over fewer than ten atoms.", "run_times": ["r²SCAN and HSE06 on the channel's crystal (4 atoms): 11 s on 16 vCPUs (Intel Xeon).", "melt, quench and vibrations of the glass with PET-MAD, 6 runs (98 atoms): 1,452 to 1,570 s each on 4 vCPUs (AMD EPYC).", "r²SCAN relaxation of the glass in the DFT code, 6 runs (98 atoms): 128 to 1,403 s each on 16 vCPUs (AMD EPYC, Intel Xeon).", "levels of the glass in the DFT code, once with HSE06 and twice with dielectric-dependent PBE0, 6 runs (98 atoms): 231 to 624 s each on 16 vCPUs (AMD EPYC, Intel Xeon).", "melt and quench of the insulator on the channel with PET-MAD, 10 runs (278 atoms): 641 to 1,676 s each on 16 vCPUs (AMD EPYC, Intel Xeon).", "r²SCAN relaxation of the stack in the DFT code, 10 runs (368 atoms): 458 to 799 s each on 16 vCPUs (AMD EPYC, Intel Xeon)."]}